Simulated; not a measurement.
{"material": "amorphous SiO₂/largely crystalline HfO₂ with an oxide layer of 50% Al and 50% Ga", "family": "dipole layers between amorphous silica and largely crystalline hafnia", "design": {"dopant": "Ga", "codopant": "Al", "share": 50}, "added_cations_1e14_per_cm2": {"Al": 3.63, "Ga": 3.63}, "method": "Learned potentials made this structure. NEP89 quenched the two films, and PET-MAD relaxed them, and then, with every mass set to 25 u, melted the middle of the stack at 5000 K, held it at 3200 K for 4.5 ps, cooled it to 1400 K in 9 ps and then to 100 K, and relaxed it. r²SCAN at 500 eV (PAW, Γ point, dipole correction) then relaxed it for up to 12 steps, towards 0.12 eV/Å. Atoms tagged 0 stayed where the potentials put them, and those tagged 2 moved as one body. The undoped stacks' and crystalline oxides' values were calculated beforehand in the DFT code, with the same PAW files. A threshold shift is the vacuum step of a blank, which is the same stack with a layer of HfO₂, less this stack's.", "check_against_measurements": "This method missed its check: for six elements, differences between mean shifts were 0.32 V off, where 0.25 was allowed and predicting no change gives 0.44. That supports a large change's direction, and not its size. The other quantities are unchecked. Measured with Al alone, in other stacks: +40 mV for each 10¹⁴/cm² (Suarez-Segovia et al., IEEE Electron Device Letters), and +0.12 V for 0.56 nm of its oxide (Zheng et al., IEEE Transactions on Electron Devices, 2022). No measured shift was compared for Ga.", "limits": "There is no silicon channel, gate metal or fixed charge, and the layer was put at the interface by hand. The potentials have no explicit long-range electrostatics. PET-MAD's energies favour large dipoles more than r²SCAN's do, so it probably exaggerates differences between layers. The slab's free faces can set its gap. The melt's height is fixed by an assumed volume for each oxide, which the added thickness mostly repeats.", "note": "This is one small glass. Its step scatters from glass to glass by 0.6 to 1.2 V, depending on the layer, so only the mean of many is a prediction. A state's shares are as the DFT code divides it among the atoms, and another division would give other shares.", "zero_of_the_shifts": "The blank only adds HfO₂ to HfO₂, which should shift nothing, yet its vacuum step lies 0.26 ± 0.05 V from that of the stack with no layer, for an unknown cause. So the zero of these shifts is unsure by about that much, and those from the blank were mostly more negative than the measured ones.", "threshold_shift_of_all_cells_V": {"mean": 0.173, "standard_error": 0.076, "cells": 128, "mean_from_the_stack_with_no_layer": 0.437}, "r2SCAN": {"vacuum_step_hafnia_less_silica_eV": -1.935, "slab_gap_eV": 4.381, "highest_filled_state_shares": {"O": 0.96, "Si": 0.02, "Hf": 0.0, "Ga": 0.01, "Al": 0.01}, "lowest_empty_state_shares": {"O": 0.41, "Si": 0.0, "Hf": 0.58, "Ga": 0.01, "Al": 0.0}, "threshold_shift_V": 0.764, "largest_force_left_eV_per_angstrom": 0.119, "dopants": {"Al": {"effective_coordination_number": 3.87, "oxygen_bond_angstrom": 1.76, "share_of_its_oxygens_on_Si": 0.21, "share_of_its_oxygens_on_Hf": 0.5}, "Ga": {"effective_coordination_number": 3.67, "oxygen_bond_angstrom": 1.85, "share_of_its_oxygens_on_Si": 0.21, "share_of_its_oxygens_on_Hf": 0.5}}, "Si_O_Si_bridges": 45, "oxygens_on_one_Si": 6, "O_O_bonds": 0}, "structure_from_the_learned_potentials": {"cell_angstrom": [10.5, 10.5, 28.0], "elements": "O O O O O Si Si O O O O O O O Si O O Si O O O Si Si Si Si O O Si O O O Si O Si O O O O O O O Si O O O Si O Si O O Si Si O O Si O Si O O Si Si O O O Si O Si O O Si O Si Hf Hf Hf Hf Hf O O O O Hf O O Hf O Hf Hf Hf O O O O Hf O Hf O O O O O O O O O O O O O O O Hf Hf O Hf O Hf O O O Hf O Hf O O O O Hf O Hf O Hf Hf Hf O O O O O O O O O Hf O Ga Ga O Ga O O Ga O Al Al Al O O O O Al O O O", "tags": "11101111001111100001111010001011000001101101100001000001001011000110000121212121212221212211122211122221221121121221221211112211111121221221221111111111111111111111", "positions_angstrom": [[4.014, 10.441, 11.324], [2.498, 8.54, 10.545], [2.107, 4.766, 9.897], [6.349, 4.383, 5.548], [7.131, 8.871, 9.236], [3.709, 8.83, 11.625], [1.682, 4.774, 11.494], [4.948, 7.823, 11.256], [3.03, 7.819, 5.9], [0.044, 4.913, 8.278], [10.46, 0.188, 9.884], [7.894, 3.794, 11.824], [8.555, 9.473, 11.765], [5.733, 5.252, 11.282], [3.185, 1.048, 10.442], [4.617, 9.996, 6.069], [5.6, 1.878, 5.554], [1.66, 4.864, 8.335], [2.139, 3.711, 7.302], [1.545, 6.16, 12.287], [7.535, 7.182, 11.166], [6.328, 3.738, 11.325], [2.485, 9.233, 9.083], [7.954, 4.515, 5.812], [6.032, 6.723, 10.704], [3.749, 8.804, 8.249], [10.024, 2.492, 7.234], [2.183, 3.877, 5.682], [6.408, 3.019, 9.85], [4.959, 3.397, 7.628], [1.821, 1.636, 11.132], [9.324, 3.324, 11.219], [3.728, 3.622, 5.252], [8.817, 10.15, 5.948], [9.662, 0.844, 5.217], [1.021, 2.878, 5.086], [1.15, 9.013, 8.247], [4.384, 3.94, 14.584], [6.132, 6.549, 9.077], [2.187, 6.271, 7.74], [0.141, 4.189, 11.538], [3.955, 3.191, 13.219], [5.723, 0.973, 8.027], [9.551, 8.332, 9.618], [2.62, 0.331, 9.128], [6.803, 7.678, 8.099], [1.872, 5.429, 5.273], [10.202, 9.527, 8.731], [5.679, 7.827, 6.93], [5.334, 2.966, 12.346], [5.149, 3.364, 6.0], [10.038, 2.383, 5.606], [9.385, 9.998, 7.45], [8.171, 4.303, 7.428], [5.798, 0.552, 6.445], [4.079, 2.232, 9.854], [9.48, 3.697, 8.176], [8.848, 3.365, 5.066], [9.669, 1.842, 11.769], [4.233, 8.568, 6.735], [8.193, 8.522, 10.506], [9.155, 3.149, 9.623], [7.244, 10.468, 6.065], [8.555, 5.945, 5.296], [9.135, 7.288, 6.015], [2.832, 3.956, 12.311], [5.325, 2.37, 8.828], [8.223, 7.359, 7.374], [0.26, 7.228, 6.193], [1.817, 6.752, 6.228], [8.934, 8.699, 5.214], [0.377, 0.891, 11.28], [0.919, 1.334, 22.498], [5.033, 4.87, 18.821], [3.514, 3.085, 21.413], [10.331, 8.428, 18.773], [8.762, 6.584, 21.39], [3.706, 3.218, 19.262], [2.398, 4.833, 21.117], [6.38, 7.987, 17.201], [7.642, 4.835, 21.105], [2.43, 3.026, 17.672], [4.885, 3.089, 22.886], [7.327, 10.079, 22.923], [6.179, 1.333, 22.509], [3.787, 10.021, 19.193], [3.515, 6.586, 21.41], [7.658, 3.191, 17.458], [8.76, 10.084, 21.389], [2.071, 3.082, 22.934], [0.441, 2.134, 14.779], [10.15, 5.31, 14.389], [6.205, 3.187, 18.972], [6.179, 4.834, 22.506], [10.129, 3.084, 22.865], [0.924, 4.832, 22.5], [9.197, 0.821, 17.12], [6.67, 1.452, 17.2], [1.273, 8.477, 17.274], [4.924, 1.341, 20.927], [4.924, 8.335, 20.926], [7.328, 6.585, 22.92], [2.07, 6.585, 22.926], [1.091, 10.122, 19.05], [7.644, 8.334, 21.102], [10.171, 1.338, 20.908], [6.312, 6.473, 19.155], [8.96, 2.98, 19.072], [10.172, 8.338, 20.91], [6.302, 4.846, 16.954], [3.681, 4.893, 17.126], [6.181, 8.332, 22.504], [7.764, 6.594, 17.757], [7.327, 3.086, 22.922], [0.923, 8.336, 22.497], [3.73, 6.654, 19.117], [3.512, 10.088, 21.409], [4.883, 10.088, 22.881], [9.081, 10.06, 19.312], [2.069, 10.085, 22.93], [2.439, 10.193, 17.48], [9.079, 6.616, 19.304], [5.246, 1.314, 18.738], [3.784, 1.412, 17.362], [10.13, 6.586, 22.864], [4.883, 6.586, 22.886], [1.034, 3.1, 19.13], [5.076, 8.308, 18.819], [6.291, 10.012, 18.709], [2.405, 6.792, 17.162], [1.026, 6.418, 18.602], [10.385, 4.772, 18.757], [8.76, 3.085, 21.39], [10.33, 1.225, 18.799], [2.396, 1.337, 21.115], [10.172, 4.833, 20.912], [2.001, 6.952, 15.152], [2.398, 8.338, 21.116], [4.922, 4.839, 20.927], [3.821, 8.434, 17.052], [10.127, 10.09, 22.863], [7.643, 1.334, 21.111], [0.306, 8.185, 13.764], [7.488, 9.978, 16.987], [2.078, 10.112, 15.272], [1.764, 1.034, 14.08], [5.271, 8.3, 15.644], [1.28, 1.395, 17.279], [10.336, 3.908, 15.398], [8.94, 10.365, 14.719], [8.733, 2.938, 15.692], [9.599, 9.519, 13.258], [8.864, 8.295, 17.329], [0.76, 6.444, 13.806], [1.98, 8.606, 14.34], [4.915, 5.069, 15.73], [0.668, 0.06, 12.701], [3.31, 1.772, 13.645], [3.24, 8.678, 13.15], [6.207, 9.798, 15.475], [9.487, 1.329, 15.435], [0.985, 4.316, 16.86], [4.989, 6.66, 15.115], [8.895, 4.958, 17.362]]}, "structure_after_r2SCAN": {"cell_angstrom": [10.5, 10.5, 28.0], "elements": "O O O O O Si Si O O O O O O O Si O O Si O O O Si Si Si Si O O Si O O O Si O Si O O O O O O O Si O O O Si O Si O O Si Si O O Si O Si O O Si Si O O O Si O Si O O Si O Si Hf Hf Hf Hf Hf O O O O Hf O O Hf O Hf Hf Hf O O O O Hf O Hf O O O O O O O O O O O O O O O Hf Hf O Hf O Hf O O O Hf O Hf O O O O Hf O Hf O Hf Hf Hf O O O O O O O O O Hf O Ga Ga O Ga O O Ga O Al Al Al O O O O Al O O O", "tags": "11101111001111100001111010001011000001101101100001000001001011000110000121212121212221212211122211122221221121121221221211112211111121221221221111111111111111111111", "positions_angstrom": [[4.032, 10.449, 11.253], [2.504, 8.563, 10.548], [2.156, 4.695, 9.853], [6.349, 4.383, 5.548], [7.101, 8.889, 9.199], [3.76, 8.848, 11.573], [1.696, 4.743, 11.415], [4.975, 7.828, 11.204], [3.03, 7.819, 5.9], [0.044, 4.913, 8.278], [10.413, 0.244, 9.803], [7.893, 3.816, 11.807], [8.408, 9.565, 11.662], [5.737, 5.239, 11.266], [3.176, 1.058, 10.394], [4.617, 9.996, 6.069], [5.6, 1.878, 5.554], [1.66, 4.864, 8.335], [2.139, 3.711, 7.302], [1.556, 6.183, 12.086], [7.546, 7.186, 11.131], [6.34, 3.729, 11.281], [2.485, 9.239, 9.071], [7.954, 4.515, 5.812], [6.047, 6.705, 10.685], [3.749, 8.804, 8.249], [10.024, 2.492, 7.234], [2.183, 3.877, 5.682], [6.431, 3.017, 9.813], [4.959, 3.397, 7.628], [1.793, 1.662, 11.055], [9.311, 3.338, 11.197], [3.728, 3.622, 5.252], [8.817, 10.15, 5.948], [9.662, 0.844, 5.217], [1.021, 2.878, 5.086], [1.15, 9.013, 8.247], [4.296, 3.754, 14.478], [6.15, 6.534, 9.064], [2.187, 6.271, 7.74], [0.16, 4.154, 11.5], [3.938, 3.081, 13.074], [5.723, 0.973, 8.027], [9.547, 8.346, 9.633], [2.602, 0.338, 9.091], [6.803, 7.678, 8.099], [1.872, 5.429, 5.273], [10.202, 9.527, 8.731], [5.679, 7.827, 6.93], [5.345, 2.908, 12.256], [5.149, 3.364, 6.0], [10.038, 2.383, 5.606], [9.385, 9.998, 7.45], [8.171, 4.303, 7.428], [5.798, 0.552, 6.445], [4.079, 2.239, 9.831], [9.48, 3.697, 8.176], [8.848, 3.365, 5.066], [9.63, 1.846, 11.733], [4.233, 8.568, 6.735], [8.148, 8.541, 10.449], [9.145, 3.142, 9.612], [7.244, 10.468, 6.065], [8.555, 5.945, 5.296], [9.135, 7.288, 6.015], [2.824, 3.937, 12.251], [5.33, 2.37, 8.814], [8.223, 7.359, 7.374], [0.26, 7.228, 6.193], [1.817, 6.752, 6.228], [8.934, 8.699, 5.214], [0.342, 0.936, 11.178], [0.712, 1.374, 21.968], [4.909, 4.883, 18.319], [3.306, 3.124, 20.883], [10.101, 8.462, 18.255], [8.554, 6.624, 20.86], [3.534, 3.256, 18.734], [2.19, 4.873, 20.588], [6.205, 8.032, 16.608], [7.435, 4.875, 20.576], [2.248, 3.058, 17.17], [4.677, 3.128, 22.357], [7.119, 10.118, 22.393], [5.971, 1.373, 21.98], [3.615, 10.044, 18.691], [3.307, 6.626, 20.881], [7.537, 3.096, 16.948], [8.552, 10.124, 20.859], [1.863, 3.122, 22.404], [0.312, 2.251, 14.427], [9.902, 5.478, 14.016], [6.052, 3.179, 18.428], [5.972, 4.874, 21.977], [9.921, 3.124, 22.335], [0.716, 4.872, 21.97], [8.884, 1.216, 16.704], [6.392, 1.467, 16.592], [1.104, 8.472, 16.857], [4.716, 1.38, 20.398], [4.717, 8.374, 20.396], [7.12, 6.624, 22.391], [1.862, 6.624, 22.397], [0.871, 10.155, 18.589], [7.436, 8.374, 20.572], [9.964, 1.378, 20.378], [6.126, 6.542, 18.603], [8.775, 3.062, 18.628], [9.964, 8.378, 20.38], [6.192, 4.896, 16.498], [3.561, 4.999, 16.686], [5.973, 8.372, 21.975], [7.566, 6.612, 17.168], [7.12, 3.125, 22.393], [0.715, 8.375, 21.968], [3.536, 6.713, 18.63], [3.305, 10.127, 20.88], [4.676, 10.127, 22.352], [8.88, 10.116, 18.766], [1.861, 10.125, 22.401], [2.244, 10.21, 17.072], [8.84, 6.644, 18.754], [5.056, 1.329, 18.184], [3.571, 1.431, 16.86], [9.922, 6.625, 22.334], [4.676, 6.626, 22.356], [0.858, 3.151, 18.627], [4.937, 8.344, 18.262], [6.103, 10.044, 18.119], [2.233, 6.764, 16.838], [0.819, 6.454, 18.229], [10.187, 4.809, 18.268], [8.553, 3.125, 20.86], [10.146, 1.284, 18.321], [2.188, 1.376, 20.585], [9.964, 4.872, 20.382], [1.901, 6.931, 14.815], [2.191, 8.378, 20.587], [4.714, 4.879, 20.397], [3.657, 8.434, 16.523], [9.92, 10.13, 22.334], [7.435, 1.374, 20.582], [0.231, 8.217, 13.497], [7.264, 10.005, 16.313], [1.894, 10.143, 14.968], [1.65, 1.101, 13.845], [4.994, 8.304, 15.0], [1.088, 1.419, 16.831], [10.069, 4.063, 15.009], [8.795, 10.402, 14.518], [8.468, 3.057, 15.043], [9.517, 9.532, 13.077], [8.677, 8.338, 16.771], [0.655, 6.488, 13.521], [1.89, 8.613, 14.112], [4.818, 5.122, 15.312], [0.605, 0.046, 12.546], [3.27, 1.649, 13.398], [3.353, 8.692, 13.138], [6.001, 9.778, 14.844], [9.303, 1.492, 14.984], [0.864, 4.43, 16.388], [4.976, 6.612, 14.528], [8.766, 4.948, 16.81]]}, "run_times": ["melt and quench of 2 cells with the learned potential PET-MAD, 64 runs (164 atoms): 2,013 to 5,082 s each on 4 vCPUs (AMD EPYC, Intel Xeon).", "r²SCAN relaxation, 128 runs (164 atoms): 107 to 628 s each on 16 vCPUs (AMD EPYC, Intel Xeon).", "HSE06 single point, 4 runs (164 atoms): 346 to 918 s each on 16 vCPUs (AMD EPYC, Intel Xeon)."]}